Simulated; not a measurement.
{"formula": "Sc6Ru5Al7", "space_group": "P6_3/mcm", "property": "relaxed structure and formation energy", "method": {"name": "r²SCAN", "program": "dft", "known_error": "On alloys and other crystals with few anions or none in our tests, it missed measured formation enthalpies by 0.05 eV per atom and volumes by 1.5% on average. Its competing phases and elements may have used any of our builds. Put on one zero, their energies agreed within 0.13 meV per atom in nine of ten, but about one magnetic run in fifty ended in another state."}, "notes": ["A learned potential took the relaxation's first steps, and DFT finished it. No distortion of lower symmetry was looked for, except any that an order of spins or orbitals brings, so the crystal may be unstable against one.", "The hull is built from a list of measured and predicted phases of these elements, in the same method. Most of those were relaxed by a learned potential and then loosely by DFT, which in a few left the potential's cell as it was.", "In our tests the cohesive energies of 22 transition metals missed by 0.4 eV per atom on average, and a compound carries its elements' errors in proportion.", "The states at the Fermi level are averaged over about 0.1 eV.", "A label such as Ru1 counts that element's sites, in the structure's order.", "The formation energy is relative to hcp Sc (ferromagnetic in r²SCAN, unlike the real metal; the moments lower that metal by about 40 meV per Sc atom), hcp Ru and fcc Al.", "Our list of phases has no other structure of this formula, so none was compared."], "caution": "Some of these results are doubtful; see the notes after them.", "values": {"formation_energy_eV_per_atom": -0.715, "energy_above_hull_meV_per_atom": 0, "cohesive_energy_eV_per_atom": 5.2, "band_gap_eV": 0.0, "states_at_fermi_level_per_eV_per_atom": 0.74, "unenhanced_sommerfeld_coefficient_mJ_per_K2_per_mol_of_atoms": 1.75, "density_g_per_cm3": 5.31, "volume_Å3_per_atom": 16.74, "magnetic_order": "ferromagnetic", "kind_of_order_is_decided_in_this_method": false, "net_moment_μB_per_formula_unit": 0.46, "dimensions_of_bonding": 3, "is_polar": false, "nearest_neighbours_Å": {"Ru–Al": 2.54, "Sc–Ru": 2.84}, "neighbours": {"Sc": "5 Ru (1 at 2.84, 2 at 3.05 and 2 at 3.14 Å), 7 Al (2 at 2.93, 3 at 3.02 and 2 at 3.28 Å) and 4 Sc (2 at 3.11, 1 at 3.24 and 1 at 3.35 Å)", "Ru1": "6 Al at 2.57 Å and 6 Sc at 3.14 Å [icosahedron]", "Ru2": "4 Al (2 at 2.54 and 2 at 2.60 Å), 2 Ru at 2.77 Å and 6 Sc (2 at 2.84 and 4 at 3.05 Å) [icosahedron]", "Al1": "6 Ru at 2.60 Å and 6 Sc at 3.02 Å [icosahedron]", "Al2": "3 Ru (1 at 2.54 and 2 at 2.57 Å), 3 Al (2 at 2.69 and 1 at 2.76 Å) and 6 Sc (2 at 2.93, 2 at 3.02 and 2 at 3.28 Å) [icosahedron]"}, "lowest_mixture_of_other_formulas": [{"formula": "ScRuAl", "space_group": "I4mm", "share_of_atoms": 0.667, "formation_energy_eV_per_atom": -0.691, "structure_is_from": "OQMD"}, {"formula": "Sc2RuAl3", "space_group": "P6_3/mmc", "share_of_atoms": 0.333, "formation_energy_eV_per_atom": -0.698, "structure_is_from": "the Materials Project"}], "energy_above_that_mixture_meV_per_atom": -22}, "structure": {"cell": {"a": 9.212, "c": 8.201}, "sites": [["Sc", "12k", 0.3242, 0, 0.0523], ["Ru", "4d", "1/3", "2/3", 0], ["Ru", "6g", 0.8265, 0, 0.25], ["Al", "2b", 0, 0, 0], ["Al", "12j", 0.1727, 0.6814, 0.25]], "relaxed_in": "r²SCAN", "before_relaxation": {"source": "a guess, made by putting other elements into another crystal's structure, and relaxing or resizing it with learned potentials", "space_group": "P6_3/mcm", "cell": {"a": 9.213, "c": 8.225}, "sites": [["Sc", "12k", 0.3249, 0, 0.0524], ["Ru", "4d", "1/3", "2/3", 0], ["Ru", "6g", 0.8258, 0, 0.25], ["Al", "2b", 0, 0, 0], ["Al", "12j", 0.1717, 0.6793, 0.25]]}}, "notes_on_the_results": {"notes": ["The relaxed crystal is itself among the listed phases, one built by analogy with a form of Ho₆Ru₅Al₇.", "The magnetic order is undecided, since the lowest states are too close to rank with confidence. DFT often gives a metal weak moments that the real one lacks, so this one's may not be real."]}, "run_times": {"relaxation_and_ground_state": ["The learned potential PET-MAD, first guess at the structure, which DFT may not use (36 atoms): 8 s on 4 vCPUs (AMD EPYC).", "r²SCAN single point (36 atoms, 3×3×3 k-mesh, spin-polarised): 40 s on 4 vCPUs (Intel Xeon).", "r²SCAN single point, 12 runs: from 10 s (36 atoms, 80 k-points, light settings) to 6.9 min (72 atoms, 40 k-points, spin-polarised, light settings) on 16 vCPUs, summing to 12 min.", "r²SCAN relaxation (36 atoms, 80 k-points, 4 steps): 24 s on 16 vCPUs (Intel Xeon).", "r²SCAN single point with band energies (36 atoms, 6×6×6 k-mesh, bands at 60 k-points, spin-polarised): 2.4 min on 16 vCPUs (Intel Xeon).", "Together these used 4.0 vCPU-hours."]}}